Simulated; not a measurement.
{"formula": "GaAs", "crystal": "GaAs", "space_group": "F-43m", "property": "how much a point defect lowers the lattice thermal conductivity", "of": {"defect": "Bi on As's site", "site": "4c (0.25, 0.25, 0.25)", "charge": 0, "unpaired_electrons": 0, "guest's_distance_from_that_site_in_r²SCAN_Å": 0.0, "masses_amu": {"Bi": 209.0, "As": 74.9}, "1e20_per_cm3_as_percent_of_the_atoms": 0.23}, "series": ["Defects on As's site in GaAs, at a charge of 0, as scatterers of heat", "Bi on As's site in GaAs, at each charge, as a scatterer of heat", "Bi on As's site in different crystals, at a charge of 0, as a scatterer of heat"], "method": {"programs": "VASP 6.6.1 for the forces, phono3py 4.13 for three-phonon scattering and the Boltzmann equation, FourPhonon 1.3 for four-phonon scattering, and our own scripts for the sum over the three lowest branches, isotope scattering (by Tamura's formula), relaxations, force constants and T-matrix", "steps": ["The defect's spin and starting structure were taken from a separate search of ours in VASP, among several structures. By that search's energies in r²SCAN, set against HSE06's band edges, this is its stable charge for Fermi levels from 0 to 1.36 eV above the valence-band top, in a gap of 1.36 eV.", "It was relaxed in r²SCAN in supercells of 64 and 216 sites, and from r²SCAN's structure in HSE06 and in PBEsol in 64, each at that method's own lattice constants. Since one k-point can distort a defect in the small supercell, r²SCAN relaxed it there with 4 symmetric ones, and the force that one alone then leaves was taken out of the other two methods' relaxations. Its distances and stretching constants are given for the large supercell in r²SCAN, and for the small one in the other two.", "In each of those, force constants were calculated for the guest and its first neighbours, and for any far-moved or spin-bearing atoms and their neighbours, by moves of ±0.02 Å, with symmetry used for equivalent atoms. In r²SCAN's small supercell that was done for the nearest 17 atoms, out to about the second neighbours, and every method takes the outer ones' part from there. HSE06 and PBEsol take the change from the small supercell to the large one from r²SCAN. Further out, to about 11 Å, the change in the force constants comes from the defect's strain and the pure crystal's third-order constants.", "Each phonon's rate of scattering is the T-matrix's, which holds to all orders for one defect in an endless crystal (after Mingo and others, 2010). It's averaged over the defect's orientations, multiplied by the concentration, and added to the phonon's other rates. A rate that is given for a frequency is a weighted mean over the phonons within about 12% of it, each scaled to it as the fourth power (or within about 20% and as the square, for the pure crystal's). So near a sharp resonance it can be far from the rate at that very frequency. Mass and bonds interfere, so their separate parts don't add up to the whole. A resonance here is a frequency at which one scattering channel's phase shift rises through an odd multiple of π/2, where that channel scatters as strongly as it can. It may be sharp or very broad, and is counted only if the shift goes on by at least 0.1π before it falls back. The shifts are found with the crystal's spectrum smoothed over about 0.2% of its highest frequency, so a resonance that needs a sharper feature of that spectrum, such as a flat band's edge, isn't counted. In 200 tests on coarser grids of frequencies and wavevectors, 96% gave the same result within 3%. In the others the lowest resonance moved by up to 60%, or was found on only one grid.", "The pure crystal was relaxed in each method, at 0 K and with no thermal expansion. HSE06's was relaxed in r²SCAN with the hybrid's change in the forces and stress added, as found in a supercell of 64 atoms.", "Its harmonic force constants come from moving each atom by ±0.02 Å, in r²SCAN in a supercell of 216 atoms. HSE06's and PBEsol's are those, plus the method's own difference from r²SCAN in 64 atoms. Each supercell has one k-point, away from Γ, and a cutoff of 420 eV. The host's Ga has its d shell in the PAW core. The dipoles' long-range part has VASP's Born charges in PBEsol, and the electronic permittivity in r²SCAN from our DFT code. It's multiplied by 1.01 in HSE06 and 0.88 in PBEsol, as fitted to their distant force constants.", "Its third- and fourth-order constants were fitted to the forces in small, randomly shaken supercells, in r²SCAN and in PBEsol. HSE06 has no fit of its own. It takes r²SCAN's, with the third order multiplied by 1.03, the ratio of the two methods' cubic forces in one shaken supercell.", "The conductivity is the lattice's alone, with three-phonon, four-phonon and natural isotope scattering, and is a mean over directions unless one is named. Relaxation times were summed over a mesh of 29,791 wavevectors, except in the three lowest branches, which our own script summed over 6,000 distinct ones that crowd towards Γ. There the three- and four-phonon rates are interpolated, with the three-phonon ones near Γ calculated on meshes two and four times as fine. For longer waves than were calculated, both are taken to fall as the square of the frequency. What the full solution of the Boltzmann equation adds to the relaxation times' result was taken from a mesh of 9,261 wavevectors, and the tunnelling between branches was added."], "known_error": "This method missed our pass mark against measurements at 300 K. For 11 impurities that give few free carriers, r²SCAN's added thermal resistivity is typically off by a factor of 1.6, either way, where the mark was 1.5. The worst three are off by 2.5 to 3, and the conductivity itself typically by 22%. Of 21 pairs of their samples that differ clearly, 15 are in the right order. A twelfth impurity gave no result. The change in the force constants is cut off beyond the nearest atoms, in every method alike. Against r²SCAN's own forces for a frozen sound wave, on ten dopants, that put the bonds' part of the scattering off by about 10% in the middle of the acoustic band, and by a typical factor of 1.5 (2.7 at worst) at the lowest frequencies tested, either way. Against published calculations of 12 defects, r²SCAN's added resistivity is within 40% for nine. For three shallow dopants it's about two to four times smaller than theirs, which we haven't explained."}, "results": {"r²SCAN": {"mean_conductivity_at_300_K_W_per_m_K": {"pure": 43.2, "1e17 per cm³": 43.1, "1e18 per cm³": 42.2, "1e19 per cm³": 37.5, "1e20 per cm³": 24.8, "1e21 per cm³": 11.0}, "defects_per_cm3_that_lower_it_by": {"a tenth": 6.6e+18, "half": 1.6e+20}, "with_1e20_defects_per_cm3": {"fall_at_300_K_percent": 42, "added_thermal_resistivity_at_300_K_m_K_per_kW": 17, "conductivity_at_300_K_with_part_of_the_scattering_W_per_m_K": {"the change of mass alone": 26.9, "the change of the bonds alone": 37.0}, "other_conductivities_W_per_m_K": {"at 200 K": {"pure": 70.5, "with_defects": 34.7}, "at 400 K": {"pure": 30.7, "with_defects": 19.4}, "at 600 K": {"pure": 19.0, "with_defects": 13.5}, "with boundaries that limit free paths to 20 nm, at 300 K": {"pure": 7.19, "with_defects": 5.7}, "with boundaries that limit free paths to 100 nm, at 300 K": {"pure": 16.6, "with_defects": 10.8}, "with boundaries that limit free paths to 1000 nm, at 300 K": {"pure": 31.2, "with_defects": 17.3}}, "below_which_half_of_the_heat_is_carried_by_relaxation_times_at_300_K": {"frequency_THz": {"pure": 1.8}, "free_path_nm": {"pure": 190}}, "mean_scattering_rates_of_phonons_at_300_K_per_ns": {"0.5 THz": {"by_the_defects": 0.05, "by_their_mass_alone": 0.044, "by_their_bonds_alone": 0.0042, "in_the_pure_crystal": 2.2}, "1 THz": {"by_the_defects": 1.6, "by_their_mass_alone": 1.1, "by_their_bonds_alone": 0.087, "in_the_pure_crystal": 4.8}, "1.5 THz": {"by_the_defects": 80, "by_their_mass_alone": 17, "by_their_bonds_alone": 0.94, "in_the_pure_crystal": 9.0}, "2 THz": {"by_the_defects": 57, "by_their_mass_alone": 58, "by_their_bonds_alone": 22, "in_the_pure_crystal": 30}, "3 THz": {"by_the_defects": 38, "by_their_mass_alone": 18, "by_their_bonds_alone": 21, "in_the_pure_crystal": 49}, "4 THz": {"by_the_defects": 9.8, "by_their_mass_alone": 18, "by_their_bonds_alone": 0.63, "in_the_pure_crystal": 85}}}, "lowest_resonance": {"frequency_THz": 1.7}, "the_guest's_neighbours": [{"to": "4 Ga", "distance_Å": 2.64, "stretching_constant_eV_per_Å2": 6.5}], "As's_neighbours_in_the_pure_crystal": [{"to": "4 Ga", "distance_Å": 2.46, "stretching_constant_eV_per_Å2": 5.9}], "principal_stiffnesses_against_moving_that_atom_alone_eV_per_Å2": {"Bi": [11.2, 11.2, 11.2], "As in the pure crystal": [11.4, 11.4, 11.4]}}, "HSE06": {"mean_conductivity_at_300_K_W_per_m_K": {"pure": 46.9, "1e17 per cm³": 46.8, "1e18 per cm³": 45.8, "1e19 per cm³": 40.4, "1e20 per cm³": 26.5, "1e21 per cm³": 11.7}, "defects_per_cm3_that_lower_it_by": {"a tenth": 6.1e+18, "half": 1.5e+20}, "with_1e20_defects_per_cm3": {"fall_at_300_K_percent": 43, "added_thermal_resistivity_at_300_K_m_K_per_kW": 16, "conductivity_at_300_K_with_part_of_the_scattering_W_per_m_K": {"the change of mass alone": 28.7, "the change of the bonds alone": 40.5}, "other_conductivities_W_per_m_K": {"at 200 K": {"pure": 76.5, "with_defects": 37.0}, "at 400 K": {"pure": 33.4, "with_defects": 20.8}, "at 600 K": {"pure": 20.8, "with_defects": 14.5}, "with boundaries that limit free paths to 20 nm, at 300 K": {"pure": 7.42, "with_defects": 5.86}, "with boundaries that limit free paths to 100 nm, at 300 K": {"pure": 17.3, "with_defects": 11.2}, "with boundaries that limit free paths to 1000 nm, at 300 K": {"pure": 33.3, "with_defects": 18.1}}, "below_which_half_of_the_heat_is_carried_by_relaxation_times_at_300_K": {"frequency_THz": {"pure": 1.8}, "free_path_nm": {"pure": 220}}, "mean_scattering_rates_of_phonons_at_300_K_per_ns": {"0.5 THz": {"by_the_defects": 0.047, "by_their_mass_alone": 0.041, "by_their_bonds_alone": 0.0038, "in_the_pure_crystal": 1.9}, "1 THz": {"by_the_defects": 1.4, "by_their_mass_alone": 1.0, "by_their_bonds_alone": 0.077, "in_the_pure_crystal": 4.4}, "1.5 THz": {"by_the_defects": 61, "by_their_mass_alone": 15, "by_their_bonds_alone": 0.76, "in_the_pure_crystal": 7.9}, "2 THz": {"by_the_defects": 60, "by_their_mass_alone": 62, "by_their_bonds_alone": 17, "in_the_pure_crystal": 27}, "3 THz": {"by_the_defects": 38, "by_their_mass_alone": 18, "by_their_bonds_alone": 21, "in_the_pure_crystal": 50}, "4 THz": {"by_the_defects": 8.7, "by_their_mass_alone": 15, "by_their_bonds_alone": 0.5, "in_the_pure_crystal": 70}}}, "lowest_resonance": {"frequency_THz": 1.7}, "the_guest's_neighbours": [{"to": "4 Ga", "distance_Å": 2.63, "stretching_constant_eV_per_Å2": 6.9}], "As's_neighbours_in_the_pure_crystal": [{"to": "4 Ga", "distance_Å": 2.45, "stretching_constant_eV_per_Å2": 6.1}], "principal_stiffnesses_against_moving_that_atom_alone_eV_per_Å2": {"Bi": [11.5, 11.5, 11.5], "As in the pure crystal": [11.9, 11.9, 11.9]}}, "PBEsol": {"mean_conductivity_at_300_K_W_per_m_K": {"pure": 36.9, "1e17 per cm³": 36.8, "1e18 per cm³": 36.1, "1e19 per cm³": 31.9, "1e20 per cm³": 21.8, "1e21 per cm³": 10.3}, "defects_per_cm3_that_lower_it_by": {"a tenth": 6.3e+18, "half": 1.8e+20}, "with_1e20_defects_per_cm3": {"fall_at_300_K_percent": 41, "added_thermal_resistivity_at_300_K_m_K_per_kW": 19, "conductivity_at_300_K_with_part_of_the_scattering_W_per_m_K": {"the change of mass alone": 23.5, "the change of the bonds alone": 31.4}, "other_conductivities_W_per_m_K": {"at 200 K": {"pure": 61.0, "with_defects": 31.0}, "at 400 K": {"pure": 26.2, "with_defects": 16.9}, "at 600 K": {"pure": 16.1, "with_defects": 11.6}, "with boundaries that limit free paths to 20 nm, at 300 K": {"pure": 6.14, "with_defects": 4.96}, "with boundaries that limit free paths to 100 nm, at 300 K": {"pure": 13.6, "with_defects": 9.18}, "with boundaries that limit free paths to 1000 nm, at 300 K": {"pure": 25.8, "with_defects": 14.7}}, "below_which_half_of_the_heat_is_carried_by_relaxation_times_at_300_K": {"frequency_THz": {"pure": 1.6}, "free_path_nm": {"pure": 250}}, "mean_scattering_rates_of_phonons_at_300_K_per_ns": {"0.5 THz": {"by_the_defects": 0.066, "by_their_mass_alone": 0.055, "by_their_bonds_alone": 0.0064, "in_the_pure_crystal": 1.9}, "1 THz": {"by_the_defects": 2.8, "by_their_mass_alone": 1.6, "by_their_bonds_alone": 0.15, "in_the_pure_crystal": 5.0}, "1.5 THz": {"by_the_defects": 140, "by_their_mass_alone": 37, "by_their_bonds_alone": 2.9, "in_the_pure_crystal": 11}, "2 THz": {"by_the_defects": 48, "by_their_mass_alone": 38, "by_their_bonds_alone": 43, "in_the_pure_crystal": 44}, "3 THz": {"by_the_defects": 40, "by_their_mass_alone": 18, "by_their_bonds_alone": 26, "in_the_pure_crystal": 70}, "4 THz": {"by_the_defects": 16, "by_their_mass_alone": 28, "by_their_bonds_alone": 0.77, "in_the_pure_crystal": 130}}}, "lowest_resonance": {"frequency_THz": 1.5}, "the_guest's_neighbours": [{"to": "4 Ga", "distance_Å": 2.64, "stretching_constant_eV_per_Å2": 6.5}], "As's_neighbours_in_the_pure_crystal": [{"to": "4 Ga", "distance_Å": 2.46, "stretching_constant_eV_per_Å2": 5.9}], "principal_stiffnesses_against_moving_that_atom_alone_eV_per_Å2": {"Bi": [10.5, 10.5, 10.5], "As in the pure crystal": [10.9, 10.9, 10.9]}}}, "agreement": "At 300 K, 1e20 of these defects per cm³ lower the mean conductivity by 42% in r²SCAN, 43% in HSE06 and 41% in PBEsol. So the methods agree closely on the added resistivity, whose largest value is 1.15 times the smallest. Beside that of the As that it replaces, the guest's mean stiffness is 2% lower in r²SCAN, 3% lower in HSE06 and 4% lower in PBEsol. In every method the change of mass alone scatters more than that of the bonds. The lowest resonance is at 1.7 THz in r²SCAN, 1.7 THz in HSE06 and 1.5 THz in PBEsol.", "structure": {"host": {"cell_in_Å": {"r²SCAN": {"a": 5.672}, "HSE06": {"a": 5.667}, "PBEsol": {"a": 5.683}}, "sites_in_r²SCAN": [["Ga", "4a", 0.0, 0.0, 0.0], ["As", "4c", 0.25, 0.25, 0.25]], "starting_structure": "a measured one from the Crystallography Open Database"}, "the_guest's_place_in_r²SCAN_as_fractions_of_the_cell": [0.25, 0.25, 0.25], "nearby_atoms_in_r²SCAN_in_Å_from_the_guest_with_x_along_a_and_y_in_the_plane_of_a_and_b": [["Bi", 0.0, 0.0, 0.0], ["Ga", -1.52, -1.52, -1.53], ["Ga", 1.53, 1.53, -1.53], ["Ga", 1.53, -1.52, 1.52], ["Ga", -1.52, 1.53, 1.52], ["As", 2.87, 2.87, 0.0], ["As", -2.87, -2.87, 0.0], ["As", 0.0, 2.87, -2.87], ["As", 0.0, -2.87, 2.87], ["As", 2.87, 0.0, -2.87], ["As", -2.87, 0.0, 2.87], ["As", -2.87, 0.0, -2.87], ["As", 2.87, 0.0, 2.87], ["As", 2.87, -2.87, 0.0], ["As", 0.0, -2.87, -2.87], ["As", -2.87, 2.87, 0.0], ["As", 0.0, 2.87, 2.87]]}, "notes": {"on all the methods": ["These values are for this defect alone, spread at random, with no clusters or precipitates. The higher concentrations may be far more than the crystal can dissolve.", "Spin–orbit coupling is left out.", "In r²SCAN, the added resistivity at 1e20 per cm³ changes by 1.1% without the finest mesh of wavevectors, by relaxation times, and by 2.7% if the second neighbours' own force constants come from the strain alone.", "The pure crystal's own force constants and scattering rates were calculated once beforehand, in 113 core-hours, which the runs below leave out."]}, "run_times": ["r²SCAN relaxation in VASP, 2 runs (64 to 216 atoms): 365 to 603 s each on 32 vCPUs (AMD EPYC, Intel Xeon).", "r²SCAN relaxation in VASP (64 atoms): 61 s on 16 vCPUs (AMD EPYC).", "r²SCAN force constants in VASP (64 atoms): 830 s on 16 vCPUs (Intel Xeon).", "the change in the force constants, and the supercell's stability, 4 runs: 2 s each on 4 vCPUs (AMD EPYC, Intel Xeon).", "r²SCAN force constants in VASP, 2 runs (216 atoms): 787 to 1,024 s each on 32 vCPUs (AMD EPYC, Intel Xeon).", "the T-matrix, and the Boltzmann equation in phono3py, 3 runs: 279 to 507 s each on 16 vCPUs (Intel Xeon).", "the scattering's phase shifts, for any resonances, 3 runs: 61 to 63 s each on 16 vCPUs (AMD EPYC).", "HSE06 relaxation in VASP (64 atoms): 361 s on 16 vCPUs (AMD EPYC).", "HSE06 force constants in VASP (64 atoms): 1,344 s on 16 vCPUs (Intel Xeon).", "PBEsol relaxation in VASP (64 atoms): 47 s on 16 vCPUs (AMD EPYC).", "PBEsol force constants in VASP (64 atoms): 165 s on 16 vCPUs (Intel Xeon)."]}